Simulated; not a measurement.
{"formula": "SrZnCl4", "space_group": "I4_1/a", "property": "spin–orbit splittings at the band edges", "method": {"name": "r²SCAN with spin–orbit coupling", "program": "dft", "known_error": "In our tests on 11 semiconductors with no atom heavier than tellurium, r²SCAN's split-off energies were typically 5% under the measured ones (in Carrier and Wei, arXiv:cond-mat/0403409), while its gaps are usually too narrow, and its spin splittings have had only one test against measurement (Sakano et al., arXiv:1205.3005)."}, "notes": ["The bands, and so the gap, were made self-consistent with spin–orbit coupling, with no atom moved.", "The crystal has an inversion, which with time reversal keeps every level twofold, so no band's spins are split.", "The remaining notes are on the crystal's structure and ground state.", "The gap of a halide in r²SCAN+rVV10 is typically 25 to 35% too narrow, by our tests."], "caution": "The crystal's structure or ground state is in some doubt; see the notes after the results.", "values": {"r²SCAN_gap_without_the_coupling_eV": 5.26, "r²SCAN_gap_with_the_coupling_eV": 5.23, "valence_top_at": "Γ", "conduction_bottom_at": "Γ", "valence_split_off_energy_eV": 0.089, "valence_spin_splitting_meV": 0, "valence_spin_splitting_coefficient_α_eV_Å": 0, "conduction_spin_splitting_meV": 0, "conduction_spin_splitting_coefficient_α_eV_Å": 0}, "structure": {"origin_choice": 2, "cell": {"a": 6.468, "c": 14.276}, "sites": [["Sr", "4a", 0, 0.25, 0.125], ["Zn", "4b", 0, 0.25, 0.625], ["Cl", "16f", 0.1572, 0.0078, 0.2927]], "relaxed_in": "r²SCAN+rVV10", "starting_structure": "a calculated one from the Materials Project"}, "ground_state": {"method": "r²SCAN+rVV10", "program": "dft", "energy_above_hull_meV_per_atom": 0, "magnetic_order": "none"}, "notes_on_the_results": {"notes": ["Without the coupling, the valence edge at Γ has three levels within 142 meV. With it, the second pair of levels there lies 34 meV lower than the first, and the third 186 meV lower. That fits one threefold level which the crystal field has split, with a split-off energy of 89 meV, though the levels' orbitals weren't examined.", "Without the coupling, the conduction edge isn't a threefold level that lies clear of the other bands, so it gets no split-off energy.", "The remaining notes are on the crystal's structure and ground state.", "Only estimates put some other structures of this formula higher, so one may still be lower. They rest partly on a stored DFT result in the DFT code's r²SCAN, shifted by a fit to the scale of the DFT code's r²SCAN+rVV10, and partly on a structure that a learned potential relaxed, and DFT didn't."]}, "run_times": {"this_property": ["r²SCAN single point, 2 runs (12 atoms): 7 s (32 k-points) and 14 s (128 k-points) on 4 vCPUs (AMD EPYC).", "r²SCAN single point with band energies, 2 runs (12 atoms, 32 k-points): 7 s (bands at 3 k-points) and 16 s (bands at 49 k-points) on 4 vCPUs (AMD EPYC).", "r²SCAN+SOC single point with band energies (12 atoms, 32 k-points, with a search for the band edges over many further k-points): 14 s on 16 vCPUs (AMD EPYC).", "Together these used 6.7 vCPU-minutes."]}}